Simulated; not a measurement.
{"formula": "Cs3NbPo4", "space_group": "I-43m", "property": "relaxed structure and formation energy", "method": {"name": "r²SCAN+rVV10", "program": "our DFT code", "known_error": "On compounds with a large volume per atom in our tests, it missed measured formation enthalpies by 0.06 eV per atom and volumes by 1.7% on average."}, "notes": ["A learned potential took the relaxation's first steps, and DFT finished it. No distortion of lower symmetry was looked for, except any that an order of spins or orbitals brings, so the crystal may be unstable against one.", "The values with spin–orbit coupling rest on a further run, with no atom moved. All the others leave it out. In our tests on six compounds, our DFT code and VASP differed by 0.01 eV per atom on average in the coupling's effect on the formation energy.", "The hull is built from a list of measured and predicted phases of these elements, in the same method. Most of those were relaxed by a learned potential and then loosely by DFT, which in a few left the potential's cell as it was.", "In our tests the cohesive energies of 22 transition metals missed by 0.4 eV per atom on average, and a compound carries its elements' errors in proportion.", "Without spin–orbit coupling, which lowers free atoms of Tl, Pb, Bi and Po, the cohesive energy is too high.", "The density takes Po's mass number as 209.", "The formation energy is relative to bcc Cs, bcc Nb and simple cubic Po.", "Our list of phases has no other structure of this formula, so none was compared.", "Nearly all the compounds of Po from which the hull is built are copies of like elements' compounds, so a missing competing phase is likelier than usual.", "Polonium has no stable isotope, so this crystal is radioactive.", "Without spin–orbit coupling, the gap in r²SCAN+rVV10 of a compound of Pb, Bi or Po can be far wider than the real one, as it is in PbTe and Bi₂Te₃.", "With spin–orbit coupling a gap in r²SCAN+rVV10 is usually too narrow, so it needn't be nearer the real one than the gap without."], "values": {"formation_energy_eV_per_atom": -0.761, "energy_above_hull_meV_per_atom": 34, "cohesive_energy_eV_per_atom": 3.12, "band_gap_eV": 1.3, "gap_is_direct": true, "least_direct_gap_eV": 1.3, "density_g_per_cm3": 5.62, "volume_Å3_per_atom": 48.99, "magnetic_order": "none", "formation_energy_with_spin_orbit_eV_per_atom": -0.688, "band_gap_with_spin_orbit_eV": 0.85, "least_direct_gap_with_spin_orbit_eV": 0.85, "dimensions_of_bonding": 3, "is_polar": false, "nearest_neighbours_Å": {"Nb–Po": 2.71, "Cs–Po": 3.76}, "neighbours": {"Cs": "8 Po (4 at 3.76 and 4 at 4.58 Å), 4 Cs at 4.61 Å and 2 Nb at 4.61 Å", "Nb": "4 Po at 2.71 Å [tetrahedron]", "Po": "1 Nb at 2.71 Å, 6 Cs (3 at 3.76 and 3 at 4.58 Å) and 3 Po at 4.43 Å"}, "lowest_mixture_of_other_formulas": [{"formula": "CsPo", "space_group": "Pbam", "share_of_atoms": 0.5, "formation_energy_eV_per_atom": -0.966, "structure_is_by_analogy": true}, {"formula": "CsNb3Po3", "space_group": "P2_1/m", "share_of_atoms": 0.292, "formation_energy_eV_per_atom": -0.482, "structure_is_by_analogy": true}, {"formula": "Cs2Po3", "space_group": "Pnma", "share_of_atoms": 0.208, "formation_energy_eV_per_atom": -0.822, "structure_is_by_analogy": true}], "energy_above_that_mixture_meV_per_atom": 34}, "structure": {"cell": {"a": 9.22}, "sites": [["Cs", "6b", 0, 0.5, 0.5], ["Nb", "2a", 0, 0, 0], ["Po", "8c", 0.1699, 0.1699, 0.1699]], "relaxed_in": "r²SCAN+rVV10", "before_relaxation": {"source": "a guess, made by putting other elements into another crystal's structure, with its cell estimated from like compounds, by learned potentials and a fit to DFT's volumes", "space_group": "I-43m", "cell": {"a": 9.233}, "sites": [["Cs", "6b", 0, 0.5, 0.5], ["Nb", "2a", 0, 0, 0], ["Po", "8c", 0.1704, 0.1704, 0.1704]]}}, "notes_on_the_results": {"notes": ["The relaxed crystal is itself among the listed phases, one built by analogy with a form of Cs₃NbTe₄.", "No moments survive from a start with parallel spins.", "The band gap is direct, at H."]}, "run_times": {"relaxation_and_ground_state": ["The learned potential PET-MAD, first guess at the structure, which DFT may not use (8 atoms): 20 s on 4 vCPUs (AMD EPYC).", "Our DFT code, r²SCAN+rVV10 single point, 2 runs (8 atoms, 3×3×3 k-mesh): 34 s and 88 s (spin-polarised) on 4 vCPUs (Intel Xeon).", "Our DFT code, r²SCAN+rVV10 relaxation (8 atoms, 3×3×3 k-mesh, 9 steps): 3.6 min on 4 vCPUs (Intel Xeon).", "Our DFT code, r²SCAN+rVV10 relaxation (8 atoms, 5×5×5 k-mesh, 2 steps): 20 s on 16 vCPUs (Intel Xeon).", "Our DFT code, r²SCAN+rVV10 single point with band energies, 2 runs (8 atoms, 3×3×3 k-mesh): 22 s (bands at 2 k-points) and 53 s (bands at 20 k-points) on 4 vCPUs (Intel Xeon).", "Our DFT code, r²SCAN+rVV10+SOC single point with band energies, 2 runs (8 atoms, 3×3×3 k-mesh): 65 s (bands at 6 k-points) and 2.6 min (with a search for the band edges over many further k-points) on 16 vCPUs (Intel Xeon).", "Together these used 93 vCPU-minutes."]}}